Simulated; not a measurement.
{"formula": "NiPt5", "space_group": "C2/m", "property": "electric field gradients and quadrupole couplings", "method": {"name": "r²SCAN", "program": "our DFT code", "known_error": "In our tests on 74 crystals, none a known magnet or with a U, 83 quadrupole couplings lay typically 10% from the measured ones, but small ones can be far off, and in four salts with nearly degenerate d orbitals Fe's Mössbauer splittings were mostly 1.6 to 3 times too large."}, "notes": ["The gradients are for atoms at rest. Vzz is the tensor's principal value of largest size. A coupling is the size of eQVzz/h, for the isotope's tabulated quadrupole moment Q (Stone, IAEA, INDC(NDS)-0833, 2021). A site's number counts its element's sites in the structure's order. The gradients are calculated with harder PAW data than usual, which can change the gradients at elements other than Pt by about a tenth.", "Spin–orbit coupling is left out, which can move the gradients at and beside Pt. In our tests it moved some heavy elements' by next to nothing, and Bi's in Bi₂Se₃ by over half.", "The gradient at Ni is less sure than the known error says. In our repeats of gradients over 0.3 × 10²¹ V/m² that passed our other checks, our DFT code's and VASP's sizes differed by over a quarter at 17 of 48 sites of Ni and 12 of 44 of Ir, against 4% of all others.", "The gradients are those of the magnetic state, whose order, uneven filling of the orbitals or slight distortion can give a site a gradient or an asymmetry that the structure's symmetry forbids. Where it makes a site's atoms differ, the largest is given. An NQR line leaves out the hyperfine field of that order, which would split it.", "The remaining notes are on the crystal's structure and ground state.", "r²SCAN can give a metal moments that are too large, or that the real one lacks, and can choose the wrong order."], "caution": "Some of these results are doubtful; see the notes after them.", "structure": {"cell": {"a": 12.042, "b": 2.758, "c": 5.493, "beta": 103.8}, "sites": [["Ni", "2a", 0, 0, 0], ["Pt", "2c", 0, 0, 0.5], ["Pt", "4i", 0.3339, 0, 0.1669], ["Pt", "4i", 0.3417, 0, 0.6783]], "relaxed_in": "r²SCAN", "starting_structure": "a calculated one from the Alexandria database"}, "values": {"sites": {"Ni": {"Vzz_1e21_V_per_m2": 2.52, "asymmetry": 0.1, "isotope": "61Ni", "quadrupole_coupling_size_MHz": 9.87, "highest_NQR_line_MHz": 4.94}}}, "ground_state": {"method": "r²SCAN", "program": "our DFT code", "energy_above_hull_meV_per_atom": 2, "magnetic_order": "ferromagnetic", "kind_of_order_is_decided_in_this_method": false}, "notes_on_the_results": {"notes": ["At Pt1, a coarser mesh of k-points changes the gradient by 18%.", "At Pt2, a coarser mesh of k-points changes the gradient by 9%.", "By Löwdin's projections, Pt1's d orbitals hold 8.92 electrons, and dxy + dx²−y² − (dxz + dyz)/2 − dz² is −0.09, with z along the axis of Vzz; Pt2's d orbitals hold 8.97 electrons, and dxy + dx²−y² − (dxz + dyz)/2 − dz² is +0.06, with z along the axis of Vzz; Pt3's d orbitals hold 8.99 electrons, and dxy + dx²−y² − (dxz + dyz)/2 − dz² is −0.07, with z along the axis of Vzz. These counts move charge from anions to cations, so they compare only between sites with like neighbours, and to about 0.03 electron. A positive imbalance makes Vzz more positive, but uneven p orbitals, which aren't counted, often outweigh it.", "The gradient at Pt1, Pt2 and Pt3 is what is left of large parts that cancel. In our repeats of gradients over 0.3 × 10²¹ V/m² that passed our other checks, our DFT code's and VASP's sizes differed by over a quarter at 3 of 36 sites of Pd and 12 of 55 of Pt.", "At Ni, a coarser mesh of k-points may change the gradient by up to a quarter, or by 0.04 × 10²¹ V/m² where it is small.", "The remaining notes are on the crystal's structure and ground state.", "The magnetic order is undecided, since the lowest states are too close to rank with confidence."]}, "run_times": {"this_property": ["Our DFT code, r²SCAN single point with electric field gradients, 2 runs (6 atoms, spin-polarised, 800 eV cutoff): 3.3 min (2,304 k-points) and 5.8 min (4,500 k-points) on 16 vCPUs (AMD EPYC).", "Our DFT code, r²SCAN single point (6 atoms, 972 k-points, spin-polarised): 45 s on 16 vCPUs (AMD EPYC).", "Together these used 2.6 vCPU-hours."]}}